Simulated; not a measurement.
{"formula": "Ca4SiN4", "space_group": "P-1", "property": "relaxed structure and formation energy", "method": {"name": "r²SCAN", "program": "dft", "known_error": "On compounds other than oxides and halides in our tests, it missed measured formation enthalpies by 0.06 eV per atom and volumes by 1.6% on average. Its competing phases and elements may have used any of our builds. Put on one zero, their energies agreed within 0.13 meV per atom in nine of ten, but about one magnetic run in fifty ended in another state."}, "notes": ["A learned potential took the relaxation's first steps, and DFT finished it. No distortion of lower symmetry was looked for, except any that an order of spins or orbitals brings, so the crystal may be unstable against one.", "The hull is built from a list of measured and predicted phases of these elements, in the same method. Most of those were relaxed by a learned potential and then loosely by DFT, which in a few left the potential's cell as it was.", "A label such as Ca1 counts that element's sites, in the structure's order.", "The formation energy is relative to fcc Ca, diamond Si and N₂ molecules.", "The gap in r²SCAN is typically 20 to 30% too narrow, by our tests."], "caution": "Some of these results are doubtful; see the notes after them.", "values": {"formation_energy_eV_per_atom": -1.239, "energy_above_hull_meV_per_atom": 20, "cohesive_energy_eV_per_atom": 4.81, "band_gap_eV": 2.05, "gap_is_direct": false, "least_direct_gap_eV": 2.12, "density_g_per_cm3": 3.12, "volume_Å3_per_atom": 14.46, "magnetic_order": "none", "dimensions_of_bonding": 3, "is_polar": false, "nearest_neighbours_Å": {"Si–N": 1.77, "Ca–N": 2.32}, "neighbours": {"Ca1": "6 N (5 at 2.37 to 2.70 and 1 at 3.02 Å), 1 Ca at 2.93 Å and 1 Si at 2.98 Å", "Ca2": "6 N at 2.37 to 2.98 Å", "Ca3": "5 N (4 at 2.32 to 2.50 and 1 at 2.90 Å)", "Ca4": "5 N at 2.34 to 2.58 Å [CaN₅ square pyramid]", "Si": "4 N (1 at 1.77, 1 at 1.78 and 2 at 1.80 Å) [SiN₄ tetrahedron, angles 102 to 113°]", "N1": "1 Si at 1.80 Å and 5 Ca at 2.34 to 2.51 Å", "N2": "1 Si at 1.77 Å and 5 Ca (4 at 2.32 to 2.45 and 1 at 2.98 Å)", "N3": "1 Si at 1.78 Å and 6 Ca (5 at 2.43 to 2.68 and 1 at 3.02 Å)", "N4": "1 Si at 1.80 Å and 6 Ca at 2.53 to 2.90 Å"}, "shortest_distances_of_other_pairs_Å": {"Ca–Si": 2.96}, "lowest_mixture_of_other_formulas": [{"formula": "Ca7SiN6", "space_group": "Pbcn", "share_of_atoms": 0.518, "formation_energy_eV_per_atom": -1.161, "structure_is_from": "the Materials Project"}, {"formula": "Ca5Si2N6", "space_group": "C2/c", "share_of_atoms": 0.481, "formation_energy_eV_per_atom": -1.348, "structure_is_from": "the Materials Project"}], "energy_above_that_mixture_meV_per_atom": 12}, "measured": ["Measured on Ca4SiN4 (P21/c): volume 15.05 Å³/atom (293 K, diffraction)."], "structure": {"cell": {"a": 5.852, "b": 6.066, "c": 8.232, "alpha": 73.91, "beta": 82.59, "gamma": 68.07}, "sites": [["Ca", "2i", 0.2181, 0.4426, 0.3502], ["Ca", "2i", 0.2301, 0.9552, 0.1208], ["Ca", "2i", 0.2706, 0.7888, 0.5423], ["Ca", "2i", 0.2738, 0.4941, 0.9393], ["Si", "2i", 0.2627, 0.1552, 0.7448], ["N", "2i", 0.0312, 0.2851, 0.893], ["N", "2i", 0.08, 0.1835, 0.5802], ["N", "2i", 0.447, 0.3426, 0.6844], ["N", "2i", 0.4513, 0.8418, 0.8366]], "relaxed_in": "r²SCAN", "before_relaxation": {"source": "a calculated one from the Open Quantum Materials Database", "space_group": "P-1", "cell": {"a": 5.803, "b": 5.997, "c": 8.43, "alpha": 73.04, "beta": 81.38, "gamma": 68.32}, "sites": [["Ca", "2i", 0.2171, 0.4394, 0.3415], ["Ca", "2i", 0.2286, 0.9586, 0.1182], ["Ca", "2i", 0.27, 0.7869, 0.5324], ["Ca", "2i", 0.274, 0.502, 0.9355], ["Si", "2i", 0.2685, 0.1559, 0.7468], ["N", "2i", 0.0305, 0.2876, 0.8921], ["N", "2i", 0.0883, 0.1784, 0.5857], ["N", "2i", 0.4549, 0.3501, 0.6891], ["N", "2i", 0.4628, 0.8418, 0.8412]]}}, "notes_on_the_results": {"notes": ["Through its 5 to 6 N, each Ca shares faces with 0 to 3 Ca, edges with 4 to 8 Ca and 1 to 3 Si, and corners with 7 to 12 Ca (Ca–N–Ca 93 to 174°) and 0 to 3 Si. Through its 4 N, Si shares edges with 7 Ca, and corners with 8 Ca.", "The crystal lies 20 meV per atom above another structure of this formula, a measured one (COD 4334785) in space group P2_1/c. That structure has a formation energy of −1.258 eV per atom and 14.8 Å³ per atom, and is listed with 36 atoms in its primitive cell. On its own mesh of k-points, that structure's gap is 1.9 eV in r²SCAN.", "No moments survive from a start with parallel spins.", "The band gap is indirect, from a point near k = (0.39, 0.5, −0.21) to Γ. The least direct gap lies at Γ. Here k is in the reciprocal axes of the conventional cell."]}, "run_times": {"relaxation_and_ground_state": ["The learned potential PET-MAD, first guess at the structure, which DFT may not use (18 atoms): 19 s on 4 vCPUs (AMD EPYC).", "r²SCAN single point, 2 runs (18 atoms): 10 s (40 k-points, spin-polarised) and 13 s (168 k-points) on 16 vCPUs (AMD EPYC).", "r²SCAN relaxation (18 atoms, 40 k-points, 6 steps): 10 s on 16 vCPUs (AMD EPYC).", "r²SCAN single point with band energies, 2 runs (18 atoms, 40 k-points): 8 s (bands at 36 k-points) and 11 s (bands at 180 k-points) on 16 vCPUs (AMD EPYC).", "r²SCAN single point with band energies (18 atoms, 40 k-points, bands at 15 k-points): 13 s on 4 vCPUs (AMD EPYC).", "Together these used 16 vCPU-minutes."]}}